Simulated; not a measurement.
{"formula": "Ta2OTe4Br10", "space_group": "P-1", "property": "effective masses", "method": {"name": "r²SCAN+rVV10 without spin–orbit coupling or phonons, as the bare bands' conductivity masses, averaged over each edge's carriers at 300 K", "program": "The DFT code and BoltzTraP2 26.3.1", "known_error": "We have no test on crystals of molecules, whose masses depend strongly on the functional, and whose real carriers often hop as small polarons."}, "notes": ["A carrier's mass is the harmonic mean over directions.", "The distance to the next band is the least at one k-point, among the states within 0.1 eV of the edge.", "Spin–orbit coupling on its heavy atoms can change the masses markedly.", "Coordinates of k are in the reciprocal axes of the conventional cell."], "caution": "The crystal's structure or ground state is in some doubt; see the notes after the results.", "structure": {"cell": {"a": 6.898, "b": 8.755, "c": 9.19, "alpha": 98.13, "beta": 86.6, "gamma": 105.94}, "sites": [["Ta", "2i", 0.0093, 0.8577, 0.1329], ["O", "1a", 0, 0, 0], ["Te", "2i", 0.3222, 0.4034, 0.3386], ["Te", "2i", 0.4222, 0.6934, 0.5055], ["Br", "2i", 0.0219, 0.6595, 0.3206], ["Br", "2i", 0.1241, 0.9738, 0.6609], ["Br", "2i", 0.1628, 0.6964, 0.9409], ["Br", "2i", 0.3398, 0.3042, 0.9256], ["Br", "2i", 0.3665, 0.0219, 0.2096]], "relaxed_in": "r²SCAN+rVV10", "starting_structure": "a calculated one from the Materials Project"}, "values": {"electron_mass_mₑ": 1.7, "electron_masses_by_direction_mₑ": {"at 15° from [110]": 1.0, "at 9° from [1−11]": 2.4, "at 19° from [10−1]": 3.0}, "electron_density_of_states_mass_mₑ": 1.6, "effective_density_of_conduction_states_at_300_K_per_cm3": 5e+19, "conduction_bottom_at": "Γ", "distance_to_the_next_conduction_band_eV": 0.86, "hole_mass_mₑ": 2.1, "hole_masses_by_direction_mₑ": {"at 10° from the normal to the ab plane": 0.94, "at 8° from the normal to the bc plane": 3.2, "along b": 11}, "hole_density_of_states_mass_mₑ": 3.1, "effective_density_of_valence_states_at_300_K_per_cm3": 1.3e+20, "valence_top_at": "zone-boundary point k = (0, 0.5, −0.5)", "distance_to_the_next_valence_band_eV": 0.17}, "ground_state": {"method": "r²SCAN+rVV10", "program": "dft", "energy_above_hull_meV_per_atom": 4, "magnetic_order": "none"}, "notes_on_the_results": {"notes": ["The remaining notes are on the crystal's structure and ground state.", "In our tests on crystals of molecules, so narrow a gap in r²SCAN+rVV10 was typically 25 to 40% narrower than HSE06's."]}, "run_times": {"this_property": ["r²SCAN+rVV10 single point with band energies, 5 runs (17 atoms, 60 k-points): from 17 s (bands at 52 k-points) to 40 s (bands at 320 k-points) on 16 vCPUs (AMD EPYC), summing to 2.5 min.", "BoltzTraP2, band interpolation and Boltzmann transport (17 atoms, 6 bands, 574 irreducible k-points): 6 s on 4 vCPUs (AMD EPYC).", "Together these used 41 vCPU-minutes."]}}